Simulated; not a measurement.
{"formula": "ZrMnIr", "space_group": "Imma", "property": "relaxed structure and formation energy", "method": {"name": "r²SCAN", "program": "dft", "known_error": "On magnetic metals in our tests, it missed measured formation enthalpies by 0.08 eV per atom and volumes by 2% on average. Its competing phases and elements may have used any of our builds. Put on one zero, their energies agreed within 0.13 meV per atom in nine of ten, but about one magnetic run in fifty ended in another state."}, "notes": ["A learned potential took the relaxation's first steps, and DFT finished it. No distortion of lower symmetry was looked for, except any that an order of spins or orbitals brings, so the crystal may be unstable against one.", "The values with spin–orbit coupling rest on a further run, with no atom moved and the spins started along c. All the others leave it out.", "The hull is built from a list of measured and predicted phases of these elements, in the same method. Most of those were relaxed by a learned potential and then loosely by DFT, which in a few left the potential's cell as it was.", "In our tests the cohesive energies of 22 transition metals missed by 0.4 eV per atom on average, and a compound carries its elements' errors in proportion.", "The states at the Fermi level are averaged over about 0.1 eV.", "The formation energy is relative to ω-Zr (lower in r²SCAN than its usual form), antiferromagnetic δ-Mn (lower in r²SCAN than its usual form) and fcc Ir.", "Our list of phases has no other structure of this formula, so none was compared.", "r²SCAN can give a metal moments that are too large, or that the real one lacks, and can choose the wrong order.", "r²SCAN's large moments on Mn made several metals' volumes over 5% too large in our tests."], "caution": "Some of these results are doubtful; see the notes after them.", "structure": {"cell": {"a": 5.029, "b": 5.391, "c": 7.217}, "sites": [["Zr", "4e", 0, 0.25, 0.6259], ["Mn", "4c", 0.25, 0.25, 0.25], ["Ir", "4a", 0, 0, 0]], "relaxed_in": "r²SCAN", "before_relaxation": {"source": "a calculated one from the Alexandria database", "space_group": "Imma", "cell": {"a": 5.008, "b": 5.367, "c": 7.19}, "sites": [["Zr", "4e", 0, 0.25, 0.6217], ["Mn", "4c", 0.25, 0.25, 0.25], ["Ir", "4a", 0, 0, 0]]}}, "values": {"formation_energy_eV_per_atom": -0.706, "energy_above_hull_meV_per_atom": 0, "cohesive_energy_eV_per_atom": 6.05, "band_gap_eV": 0.0, "states_at_fermi_level_per_eV_per_atom": 0.63, "unenhanced_sommerfeld_coefficient_mJ_per_K2_per_mol_of_atoms": 1.49, "density_g_per_cm3": 11.49, "volume_Å3_per_atom": 16.31, "magnetic_order": "antiferromagnetic", "kind_of_order_is_decided_in_this_method": true, "net_moment_μB_per_formula_unit": 0.0, "formation_energy_with_spin_orbit_eV_per_atom": -0.713, "band_gap_with_spin_orbit_eV": 0.0, "states_at_fermi_level_with_spin_orbit_per_eV_per_atom": 0.64, "dimensions_of_bonding": 3, "is_polar": false, "nearest_neighbours_Å": {"Mn–Mn": 2.51, "Mn–Ir": 2.58, "Zr–Mn": 2.99}, "neighbours": {"Zr": "6 Mn (2 at 2.99 and 4 at 3.11 Å), 6 Ir (4 at 2.99 and 2 at 3.02 Å) and 4 Zr (2 at 3.09 and 2 at 3.25 Å)", "Mn": "2 Mn at 2.51 Å, 4 Ir at 2.58 Å and 6 Zr (2 at 2.99 and 4 at 3.11 Å) [icosahedron]", "Ir": "4 Mn at 2.58 Å, 2 Ir at 2.70 Å and 6 Zr (4 at 2.99 and 2 at 3.02 Å) [icosahedron]"}, "lowest_mixture_of_other_formulas": [{"formula": "ZrIr", "space_group": "Cmcm", "share_of_atoms": 0.444, "formation_energy_eV_per_atom": -0.972, "structure_is_from": "the Materials Project"}, {"formula": "Zr2Mn3Ir", "space_group": "R-3m", "share_of_atoms": 0.333, "formation_energy_eV_per_atom": -0.467, "structure_is_from": "Alexandria"}, {"formula": "Mn3Ir", "space_group": "Pm-3m", "share_of_atoms": 0.222, "formation_energy_eV_per_atom": -0.363, "structure_is_by_analogy": true}], "energy_above_that_mixture_meV_per_atom": -38}, "notes_on_the_results": {"notes": ["The relaxed crystal is itself among the listed phases, one from Alexandria.", "In its magnetic order, a distortion shifts atoms by up to 0.03 Å, which is averaged out in the structure that is given."]}, "run_times": {"relaxation_and_ground_state": ["The learned potential PET-OMat, first guess at the structure, which DFT may not use (6 atoms): 7 s on 4 vCPUs (Intel Xeon).", "r²SCAN single point, 2 runs (6 atoms, spin-polarised): 9 s (5×5×5 k-mesh) and 18 s (7×7×7 k-mesh, light settings) on 4 vCPUs.", "r²SCAN relaxation (6 atoms, 432 k-points, spin-polarised, 7 steps): 33 s on 4 vCPUs (Intel Xeon 6975P-C).", "r²SCAN single point, 12 runs (spin-polarised): from 10 s (6 atoms, 384 k-points, light settings) to 86 s (12 atoms, 192 k-points, light settings) on 4 vCPUs, summing to 7.9 min.", "r²SCAN single point, 2 runs (spin-polarised): 26 s (6 atoms, 10×10×10 k-mesh) and 34 s (24 atoms, 240 k-points) on 16 vCPUs.", "r²SCAN single point (6 atoms, 10×10×10 k-mesh, spin-polarised): 25 s on 4 vCPUs (Intel Xeon 6975P-C).", "r²SCAN relaxation, 4 runs (spin-polarised): from 13 s (6 atoms, 432 k-points, 6 steps) to 38 s (24 atoms, 120 k-points, 6 steps) on 16 vCPUs (AMD EPYC), summing to 1.7 min.", "r²SCAN single point with band energies (24 atoms, 240 k-points, bands at 116 k-points, spin-polarised): 72 s on 16 vCPUs (AMD EPYC).", "r²SCAN single point with density of states (24 atoms, 54 k-points, 432-point k-mesh for the density of states, spin-polarised): 77 s on 4 vCPUs (Intel Xeon 6975P-C).", "r²SCAN+SOC single point with density of states (24 atoms, 54 k-points, 432-point k-mesh for the density of states): 1.7 min on 16 vCPUs (AMD EPYC).", "Together these used 2.2 vCPU-hours."]}}